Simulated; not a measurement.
{"formula": "FrZnF3", "space_group": "Pm-3m", "property": "refractive index and optical absorption", "method": {"name": "r²SCAN by independent particles, moved to HSE06's gap, without excitons, local fields, phonons or spin–orbit coupling", "program": "dft", "known_error": "In our tests on 54 crystals with direct gaps over 1.2 eV, it missed the refractive index measured below the gap by 3% on average, while Abbe numbers were about a quarter too high, and absorption near the edge was often only half the measured."}, "notes": ["The onsets rest on HSE06's gap, which is too narrow in such halides, and leave out excitons, which lower a real edge and so take back part of that error. In our tests on five, that gap lay from 1.5 eV under the measured edge of absorption to 0.3 above it.", "The remaining notes are on the crystal's structure and ground state.", "Nearly all the compounds of Fr from which the hull is built are copies of like elements' compounds, so a missing competing phase is likelier than usual.", "The gap of a halide in r²SCAN is typically 25 to 35% too narrow, by our tests.", "With spin–orbit coupling a gap in r²SCAN is usually too narrow, so it needn't be nearer the real one than the gap without."], "caution": "Some of these results are doubtful; see the notes after them.", "structure": {"cell": {"a": 4.276}, "sites": [["Fr", "1a", 0, 0, 0], ["Zn", "1b", 0.5, 0.5, 0.5], ["F", "3c", 0, 0.5, 0.5]], "relaxed_in": "r²SCAN", "starting_structure": "a guess, made by putting other elements into another crystal's structure, with its cell estimated from like compounds, by learned potentials and a fit to DFT's volumes"}, "values": {"refractive_index_at_long_wavelengths": 1.66, "electronic_permittivity": 2.74, "refractive_index_at_589_nm": 1.67, "abbe_number": 69, "onset_of_direct_absorption_at_1_per_μm_eV": 5.72, "onset_above_band_gap_eV": 0.22, "onset_of_direct_absorption_at_10_per_μm_eV": 7.69, "direct_absorption_at_589_nm_per_μm": 0, "efficiency_of_an_ideal_solar_cell_0.5_μm_thick_by_direct_absorption_percent": 0.0}, "ground_state": {"method": "r²SCAN", "program": "dft", "energy_above_hull_meV_per_atom": 80, "magnetic_order": "none"}, "notes_on_the_results": {"notes": ["Every transition is moved up by 1.23 eV, which makes the least direct gap 5.70 eV, as in HSE06. The band gap in HSE06 is 5.50 eV, and without phonons nothing is absorbed between the two.", "The transition across r²SCAN's least direct gap, at Γ, is allowed: its Kane energy 2|p|²/m is 4.67 eV, as a mean over polarisations. That is summed over the 3 transitions within about 0.03 eV of the lowest.", "Up to 13 eV, the mean ε₂, smoothed by 0.1 eV, has peaks of 1.7 at 9.1 eV and 3.1 at 12.1 eV.", "Spin–orbit coupling, which is left out, narrows the least direct gap by 0.86 eV, and may move the onsets by as much."]}, "run_times": {"this_property": ["HSE06 single point with band energies (5 atoms, 54 k-points, bands at 1 k-point): 7 s on 16 vCPUs (Intel Xeon).", "r²SCAN single point with independent-particle optics, 2 runs (5 atoms, 256 k-points): 4 s (1 k-point for the optics, 10 empty bands) and 23 s (17 empty bands, k·p interpolation between the k-points) on 4 vCPUs.", "Together these used 3.7 vCPU-minutes."]}}